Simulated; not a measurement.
{"formula": "Mn3B7O13Cl", "space_group": "F-43c", "property": "band gap and magnetic moments under pressure", "method": {"name": "r²SCAN+U (U = 1.7 eV on Mn), from cells of slightly less and more volume with the shape and atoms relaxed, at 0 K", "program": "dft", "known_error": "In our tests of r²SCAN on nine mostly stiff crystals without moments, the gap's dE/d ln V was on average 1.0 eV from the measured one and its dE/dP 7 meV per GPa, though a soft crystal's error per GPa can be many times that, and those tests say nothing of a magnet's slopes."}, "notes": ["Those differ slightly, which adds to the error of any difference between the runs, and can by itself fail a check.", "The remaining notes are on the crystal's structure and ground state.", "In our tests on oxides of divalent Mn or Ni, the gap in r²SCAN with a U was mostly too narrow, by up to 1.8 eV.", "r²SCAN+U can choose the wrong magnetic order, or give one to a crystal that really has none."], "caution": "Some of these results are doubtful; see the notes after them.", "structure": {"cell": {"a": 12.251}, "sites": [["Mn", "24c", 0, 0.25, 0.25], ["B", "24d", 0.25, 0, 0], ["B", "32e", 0.0797, 0.0797, 0.0797], ["O", "8a", 0, 0, 0], ["O", "96h", 0.0218, 0.0945, 0.18], ["Cl", "8b", 0.25, 0.25, 0.25]], "relaxed_in": "r²SCAN+U (U = 1.7 eV on Mn)", "starting_structure": "a calculated one from the Materials Cloud three-dimensional crystals database, as copied in the data set Massive Atomic Diversity"}, "values": {"gap_slope_with_pressure_meV_per_GPa": null, "gap_slope_with_log_volume_eV": null, "least_direct_gap_slope_with_log_volume_eV": null, "log_moment_slope_with_log_volume": null, "hydrostatic_bulk_modulus_GPa": null}, "ground_state": {"method": "r²SCAN+U", "program": "dft", "energy_above_hull_meV_per_atom": 14, "band_gap_eV": 4.34, "magnetic_order": "antiferromagnetic"}, "notes_on_the_results": {"notes": ["Under pressure the energy jumps in a strained cell, as it does where the electrons end in another state, so no slope is given.", "A small strain leads to a lower energy, so the structure may be unstable, and these results are for it with its symmetry kept.", "The remaining notes are on the crystal's structure and ground state.", "The crystal lies 14 meV per atom above another structure of this formula, one from the Materials Project in space group Pca2_1.", "In rougher runs, whose k-points may differ, another magnetic order lies only 1.6 meV per Mn above the one that is given, and has a gap in r²SCAN+U that is about 0.4 eV narrower."]}, "run_times": {"this_property": ["r²SCAN+U relaxation in a fixed cell, 6 runs (48 atoms, 5×5×5 k-mesh, spin-polarised): from 68 s (1 step) to 25 min (26 steps) on 16 vCPUs (AMD EPYC), summing to 45 min.", "r²SCAN+U relaxation in a fixed cell (48 atoms, 5×5×5 k-mesh, spin-polarised, 33 steps): 92 min on 32 vCPUs (AMD EPYC).", "Together these used 61 vCPU-hours."]}}